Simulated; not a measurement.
{"formula": "Cs3Sb2Cl9", "space_group": "P-3m1", "property": "spin–orbit splittings at the band edges", "method": {"name": "r²SCAN with spin–orbit coupling", "program": "dft", "known_error": "In our tests on 11 semiconductors with no atom heavier than tellurium, r²SCAN's split-off energies were typically 5% under the measured ones (in Carrier and Wei, arXiv:cond-mat/0403409), while its gaps are usually too narrow, and its spin splittings have had only one test against measurement (Sakano et al., arXiv:1205.3005)."}, "notes": ["The bands, and so the gap, were made self-consistent with spin–orbit coupling, with no atom moved.", "The crystal has an inversion, which with time reversal keeps every level twofold, so no band's spins are split.", "The remaining notes are on the crystal's structure and ground state.", "The gap of a halide in r²SCAN+rVV10 is typically 25 to 35% too narrow, by our tests.", "With spin–orbit coupling a gap in r²SCAN+rVV10 is usually too narrow, so it needn't be nearer the real one than the gap without."], "values": {"r²SCAN_gap_without_the_coupling_eV": 2.46, "r²SCAN_gap_with_the_coupling_eV": 2.2, "valence_top_at": "Γ", "conduction_bottom_at": "A", "valence_spin_splitting_meV": 0, "valence_spin_splitting_coefficient_α_eV_Å": 0, "conduction_spin_splitting_meV": 0, "conduction_spin_splitting_coefficient_α_eV_Å": 0}, "measured": ["Measured: optical gap 2.86 eV (295 K, UV-vis absorption).", "Measured: optical gap 3.09 eV (powder)."], "structure": {"cell": {"a": 7.497, "c": 9.232}, "sites": [["Cs", "1a", 0, 0, 0], ["Cs", "2d", "1/3", "2/3", 0.3311], ["Sb", "2d", "1/3", "2/3", 0.8094], ["Cl", "3e", 0.5, 0, 0], ["Cl", "6i", 0.1714, 0.8286, 0.6611]], "relaxed_in": "r²SCAN+rVV10", "starting_structure": "a measured one from the Crystallography Open Database"}, "ground_state": {"method": "r²SCAN+rVV10", "program": "dft", "energy_above_hull_meV_per_atom": 0, "magnetic_order": "none"}, "notes_on_the_results": {"notes": ["Without the coupling, neither edge is a threefold level that lies clear of the other bands, so no split-off energy is given.", "The remaining notes are on the crystal's structure and ground state.", "The crystal's relaxation began in space group P321 with 14 atoms in the primitive cell, and ended within 0.03 Å of the higher symmetry of space group P-3m1."]}, "run_times": {"this_property": ["r²SCAN single point, 2 runs (14 atoms): 12 s (18 k-points) and 25 s (100 k-points) on 4 vCPUs (AMD EPYC).", "r²SCAN single point with band energies, 2 runs (14 atoms, 18 k-points): 18 s (bands at 14 k-points) and 23 s (bands at 24 k-points) on 4 vCPUs (AMD EPYC).", "r²SCAN+SOC single point with band energies (14 atoms, 18 k-points, with a search for the band edges over many further k-points): 18 s on 16 vCPUs (AMD EPYC).", "Together these used 10 vCPU-minutes."]}}